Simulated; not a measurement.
{"formula": "NiMnIn2O6", "space_group": "P2_1/c", "property": "orbital make-up of the electronic states", "method": {"name": "r²SCAN+U (U = 2.4 eV on Ni and 1.7 eV on Mn), with Löwdin's projections of the states", "program": "our DFT code", "known_error": "In our tests on eleven compounds of Cr to Ni, VASP's U, which acts on other orbitals than our DFT code's, gave the d states 1 to 9 points more of the valence edge, in one made the lowest empty state another band's, and moved the d states' centre up by up to 0.4 eV and the anion's p down by up to 0.6 in the five where those were compared, while another choice of orbitals often changes a share by 10 to 60% of itself."}, "notes": ["Our DFT code projects the states on free atoms' orbitals, made orthogonal by Löwdin's method, and our own script averages over energy, so counts and shares are approximate.", "A shell's centre is the mean energy of the middle 80% of its filled states, over all its element's atoms, and its marks are the means around their 10% and 90% points. Its count includes its share of the bonds, so a formally empty shell has one too.", "What a shell has below the lowest energy that is counted, as in the 2s bands of N, O and F, is left out, so its count can be short.", "Energies are from the valence-band top, and states are counted down to −12 eV, or −17 for In 5s. A shell may have gaps between its marks, so its centre is a mean and needn't be a level. Weight in a distant band can pull a mark far out, and the centre too.", "The U lowers the filled states of the shell that it acts on and raises the empty ones, so these figures depend on its size.", "The shares of the highest filled and the lowest empty state are means over any states that are degenerate with them. Those within 0.3 eV can differ, since a flatter band nearby can outweigh that state.", "The rest of the states lies in shells that aren't named, such as most elements' outer s, or in no orbital, as between the atoms. Most metals' empty p shells aren't projected on, so their neighbours' counts and shares take in part of that weight.", "These states are calculated without spin–orbit coupling, which would split In 5p.", "The remaining notes are on the crystal's structure and ground state.", "In our tests on oxides, the gap in r²SCAN with a U missed measured ones by 0.5 eV on average, and was about as often too wide as too narrow.", "r²SCAN+U can choose the wrong magnetic order, or give one to a crystal that really has none."], "values": {"filled_shells": {"Ni 3d": {"electrons_per_atom": 8.2, "centre_eV": -2.82, "lower_mark_eV": -5.5, "upper_mark_eV": -0.9}, "Mn 3d": {"electrons_per_atom": 4.8, "centre_eV": -4.23, "lower_mark_eV": -6.3, "upper_mark_eV": -1.7}, "In 5s": {"electrons_per_atom": 0.6, "centre_eV": -5.4, "lower_mark_eV": -6.9, "upper_mark_eV": -2.6}, "In 5p": {"electrons_per_atom": 0.7, "centre_eV": -3.94, "lower_mark_eV": -5.9, "upper_mark_eV": -1.7}, "O 2p": {"electrons_per_atom": 5.0, "centre_eV": -3.03, "lower_mark_eV": -5.7, "upper_mark_eV": -0.9}}, "shares_within_0.3_eV_of_the_valence_band_top_percent": {"O 2p": 73, "Ni 3d": 20, "Mn 3d": 4, "In 5p": 1, "the rest": 3}, "shares_within_0.3_eV_of_the_conduction_band_bottom_percent": {"Mn 3d": 49, "O 2p": 39, "In 5p": 2, "In 5s": 1, "Ni 3d": 1, "the rest": 9}, "shares_of_the_highest_filled_state_percent": {"O 2p": 74, "Ni 3d": 24, "the rest": 2}, "shares_of_the_lowest_empty_state_percent": {"Mn 3d": 50, "O 2p": 34, "In 5p": 3, "In 5s": 1, "the rest": 11}, "other_spins_edge_below_the_valence_band_top_eV": 0.64, "other_spins_edge_above_the_conduction_band_bottom_eV": 0.48, "top_and_bottom_have_opposite_spins": false}, "structure": {"cell": {"a": 5.14, "b": 5.351, "c": 9.138, "beta": 124.03}, "sites": [["Ni", "2a", 0, 0, 0], ["Mn", "2d", 0.5, 0, 0.5], ["In", "4e", 0.2247, 0.0631, 0.7473], ["O", "4e", 0.1406, 0.1895, 0.4376], ["O", "4e", 0.245, 0.7062, 0.4281], ["O", "4e", 0.3882, 0.0577, 0.2621]], "relaxed_in": "r²SCAN+U (U = 2.4 eV on Ni and 1.7 eV on Mn)", "starting_structure": "a calculated one from the Materials Project"}, "ground_state": {"method": "r²SCAN+U", "program": "our DFT code", "energy_above_hull_meV_per_atom": 43, "magnetic_order": "ferromagnetic"}, "run_times": {"this_property": ["Our DFT code, r²SCAN+U single point with density of states (20 atoms, 100 k-points, 968-point k-mesh for the density of states, spin-polarised): 1.7 min on 16 vCPUs (AMD EPYC)."]}}